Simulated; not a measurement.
{"formula": "LiTa3O8", "space_group": "C2/c", "property": "point defect", "of": {"defect": "Ta on Li's site"}, "method": {"name": "HSE06 supercell at one k-point, with the atoms relaxed from where r²SCAN left them after a search in PBEsol, and corrected for its size, with r²SCAN's changes of energy in a larger supercell of 192 atoms", "program": "VASP 6.6.1, with our DFT code for the band gap and the permittivities, and pydefect 0.10.1 for the correction", "known_error": "This sort of defect wasn't checked systematically, but donors' levels deeper than 0.1 eV were 0.3 eV from measured ones on average, and anion vacancies' 0.5 eV; those tests had no larger supercell and no relaxation in the hybrid."}, "notes": ["Charges from +4 to +2 were calculated, in a supercell of 96 atoms whose images lie 10.1 Å apart. There, at one mean-value k-point, away from Γ, VASP relaxed 16 defect structures with PBEsol, and then, with r²SCAN, the best at each charge that the defect held. A relaxation stops, often at its first step in the second functional, once it is predicted to gain under 4 meV more in the first or 8 meV in the second, and that gain is counted. One that runs out of steps may have up to 50 meV left. The size correction (after Kumagai and Oba) uses a static permittivity of 24 to 30 by axis.", "Where Ta has a partly filled d or f shell, its levels are less sure, since its starting structures and spins come from semilocal functionals, and a hybrid too can misplace such a shell.", "Only the nearest neighbours are listed, so longer bonds may be left out.", "The remaining notes are on the crystal's structure and ground state.", "In a wide-gap oxide of Ti, V, Nb, Ta, Mo or W, the gap in r²SCAN is typically 0 to 15% below the measured edge of absorption, by our tests."], "caution": "Some of these results are doubtful; see the notes after them.", "values": {"host_band_gap_eV": 4.98, "stable_charges": null, "transition_levels": [{"charges": "+4/+3", "above_valence_band_eV": 3.98, "below_conduction_band_eV": 1.0}, {"charges": "+3/+2", "above_valence_band_eV": 4.03, "below_conduction_band_eV": 0.95}, {"charges": "+2/+1", "above_valence_band_eV": null, "below_conduction_band_eV": null}, {"charges": "+1/0", "above_valence_band_eV": null, "below_conduction_band_eV": null}], "capture_of_a_carrier": {"charge_before": 3, "captures": "hole", "zero_phonon_line_eV": 3.98, "relaxation_energy_eV": 1.0, "mean_phonon_energy_meV": 84, "huang_rhys_factor": 11.8, "classical_barrier_to_nonradiative_capture_eV": 2.24, "emission_peak_if_radiative_eV": 2.99, "emission_width_at_300_K_eV": 0.71}}, "structure": {"cell": {"a": 9.429, "b": 11.565, "c": 5.045, "beta": 90.95}, "sites": [["Li", "4e", 0, 0.1571, 0.25], ["Ta", "4e", 0, 0.6692, 0.25], ["Ta", "8f", 0.2406, 0.0868, 0.7463], ["O", "8f", 0.1167, 0.197, 0.6048], ["O", "8f", 0.1166, 0.3219, 0.0754], ["O", "8f", 0.1325, 0.4365, 0.5817], ["O", "8f", 0.1461, 0.0491, 0.0639]], "relaxed_in": "r²SCAN", "starting_structure": "a calculated one from the Materials Project"}, "ground_state": {"method": "r²SCAN", "program": "our DFT code", "energy_above_hull_meV_per_atom": 0, "magnetic_order": "none"}, "notes_on_the_results": {"notes": ["VASP then relaxed the perfect cell and three of the defect's structures in HSE06, on the same lattice. The perfect cell's atoms moved by up to 0.02 Å, which gained 0.12 eV, and the defect's structures were given the same moves beforehand. The valence-band top is the perfect cell's highest level, moved by r²SCAN's step from its k-point to the true top. The gap of 4.98 eV is HSE06's by our DFT code on r²SCAN's structure, plus the 0.04 eV by which relaxing widened it at the cell's k-point. These values leave out spin–orbit coupling, which narrows the ground state's gap by 0.03 eV.", "With r²SCAN, VASP also relaxed the states that are stable or nearly so in a larger supercell, of 192 atoms whose images lie 13.7 Å apart, and corrected them likewise. That changed their energies by +0.27 eV at +4, +0.21 eV at +3 and +0.07 eV at +2. HSE06 wasn't run in that cell, and its energies at those charges are given the same changes. A still larger cell might move a level by up to as much again, either way.", "As the Fermi level rises through the gap, the defect's charge seems to go from +4 to +3, then +2, then +1, then 0. (+4/+3) lies 3.98 eV above the valence-band top and 1.00 eV below the conduction-band bottom. (+3/+2) lies 4.03 eV above the valence-band top and 0.95 eV below the conduction-band bottom. (+2/+1) isn't settled: at a charge of +1, its electron might trap itself in so polar a crystal, and no distortion that would trap it was calculated. (+1/0) isn't settled: at a charge of +1, its electron might trap itself in so polar a crystal, and no distortion that would trap it was calculated. It isn't known whether the defect can turn negative.", "Counting from the valence-band top, the study from r²SCAN's energies, in HSE06's gap of 4.94 eV on r²SCAN's structure, has (+4/+3) at 4.00 eV; (+3/+2) at 4.05 eV; (+2/+1) not settled; (+1/0) not settled. Not all of that study's levels are settled.", "At a charge of +4, it has 6 O at 1.95 to 2.09 Å, where Li had 6 O at 2.11 to 2.40 Å. At a charge of +3, with one unpaired electron and 75% of the atoms' spin on one Ta, it has 6 O at 1.99 to 2.11 Å, where Li had 6 O at 2.11 to 2.40 Å. At a charge of +2, it has 6 O at 1.98 to 2.21 Å, where Li had 6 O at 2.11 to 2.40 Å, and lies 0.4 Å off the site.", "The defect's own relaxation in HSE06 gained 0.08 eV at +4, 0.07 eV at +3 and 0.07 eV at +2.", "At a charge of +3 the defect can capture a hole from the valence-band top, which frees 3.98 eV. The atoms then move, by 1.6 amu^½ Å in mass-weighted distance, and give 1.00 eV to phonons, so the emission peaks at 2.99 eV. Of that relaxation, 0.38 eV is the correction for the cell's size, mostly for the ions' polarisation beyond it. The motion and its forces are only those within the cell. By the forces that set off that motion, the phonons' mean energy is 84 meV, and so the Huang–Rhys factor is 12. That makes the band 0.68 eV wide at half its height in the cold, and 0.71 eV at 300 K. The two states' parabolas cross 2.2 eV up, which is the classical barrier to capture without light. Any error in HSE06's gap passes into these energies. Stiff modes rule the phonons' mean energy, so the Huang–Rhys factor is a lower bound. In our one test, HSE06 put the emission of C in GaN 0.6 eV too low.", "The charge +3 is stable by only 0.03 eV, which is within this method's error, so it may not be stable at all. In such a compound of Ta, HSE06's gap may be too wide as well as too narrow, and the levels' depths err with it."]}, "run_times": {"this_property": ["Our DFT code, r²SCAN single point (24 atoms, 36 k-points): 7 s on 4 vCPUs (AMD EPYC 9R45).", "Our DFT code, HSE06 single point with band energies (24 atoms, 24 k-points, bands at 6 k-points): 64 s on 16 vCPUs (AMD EPYC).", "Our DFT code, r²SCAN single point with band energies (24 atoms, 90 k-points, bands at 4 k-points): 7 s on 16 vCPUs (AMD EPYC).", "Our DFT code, r²SCAN DFPT Γ-point phonons, permittivity and Born charges with their ground state (24 atoms, 36 k-points, further k-points of its own for the field's response): 52 s on 16 vCPUs (AMD EPYC).", "pydefect, finite-size charge corrections, 28 runs: 2 to 3 s each on 4 vCPUs, summing to 60 s.", "Its runs, timed or not, include those on the perfect crystal, and the semilocal search for the defect's structures."]}}